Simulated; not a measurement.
{"formula": "ScB2", "space_group": "P6/mmm", "property": "relaxed structure and ground state", "method": {"name": "vdW-DF-cx", "program": "VASP 6.6.1", "in_general": "The crystal is relaxed with density functional theory in VASP, a plane-wave PAW code, using vdW-DF-cx, a nonlocal van der Waals functional, with spin. DFT starts from a learned potential's guess (PET-MAD or PET-OMat) where that lies near the starting structure, and from the starting structure too where the guess goes far. A few collinear magnetic orders are tried wherever a moment survives, and the relaxation keeps the starting symmetry unless such an order lowers it. All this is at 0 K, for perfectly ordered crystals, without zero-point energy, spin–orbit coupling or a Hubbard U. VASP gives the energies, forces and stresses, and our own optimiser moves the atoms and the cell, with the stress corrected for the finite cutoff."}, "structure": {"cell": {"a": 3.138, "c": 3.497}, "sites": [["Sc", "1a", 0, 0, 0], ["B", "2d", "1/3", "2/3", 0.5]], "relaxed_in": "vdW-DF-cx", "starting_structure": "a measured one from the Crystallography Open Database", "before_relaxation": {"space_group": "P6/mmm", "cell": {"a": 3.15, "c": 3.52}, "sites": [["Sc", "1a", 0, 0, 0], ["B", "2d", "1/3", "2/3", 0.5]]}}, "values": {"volume_Å3_per_atom": 9.94, "density_g_per_cm3": 3.71, "formation_energy_eV_per_atom": -0.921, "band_gap_eV": 0.0, "magnetic_order": "none"}, "measured": ["Measured at an unlisted temperature: a = 3.150 Å and c = 3.520 Å (Inorganic Materials (USSR) 3, 1304, 1967; COD 1510831). The relaxed volume is 1.4% smaller."], "notes_on_the_results": {"notes": ["Relaxed ScB₂: space group P6/mmm, 3 atoms in the primitive cell, 9.94 Å³ per atom, 3.71 g/cm³", "Neighbours: Sc has 12 B at 2.52 Å and 8 Sc (6 at 3.14 and 2 at 3.50 Å). B has 3 B at 1.81 Å and 6 Sc at 2.52 Å.", "Formation energy: −0.921 eV per atom, from hcp Sc (space group P6_3/mmc) and α-rhombohedral B (space group R-3m).", "Magnetism: no moments. No lower state came from starting with parallel spins.", "Band gap (vdW-DF-cx): none, so it is a metal. The density of states at the Fermi level, averaged over about 0.1 eV, is 0.32 per eV per atom."]}, "run_times": {"this_calculation": ["VASP, vdW-DF-cx single point, 3 runs (3 atoms, light settings): from 14 s (900 k-points) to 18 s (180 k-points, spin-polarised) on 16 vCPUs, summing to 48 s.", "The learned potential PET-OMat, finite-difference Hessian to precondition DFT's relaxation, 2 runs (3 atoms): 8 to 10 s each on 4 vCPUs (AMD EPYC).", "VASP, vdW-DF-cx relaxation, 2 runs (3 atoms, 3 steps): 44 s (4,335 k-points) and 56 s (900 k-points) on 16 vCPUs (AMD EPYC).", "VASP, vdW-DF-cx single point with band energies (3 atoms, 1,617 k-points, bands at 288 k-points): 32 s on 16 vCPUs (Intel Xeon).", "Together these used 49 vCPU-minutes."]}}